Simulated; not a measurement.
{"formula": "V3O5F", "space_group": "Pm", "property": "band gap and magnetic moments under pressure", "method": {"name": "r²SCAN+U (U = 1 eV on V), from cells of slightly less and more volume with the shape and atoms relaxed, at 0 K", "program": "dft", "known_error": "In our tests of r²SCAN on nine mostly stiff crystals without moments, the gap's dE/d ln V was on average 1.0 eV from the measured one and its dE/dP 7 meV per GPa, though a soft crystal's error per GPa can be many times that, and those tests say nothing of a magnet's slopes."}, "notes": ["The remaining notes are on the crystal's structure and ground state.", "In our tests on oxides, the gap in r²SCAN with a U missed measured ones by 0.5 eV on average, and was about as often too wide as too narrow.", "r²SCAN+U can choose the wrong magnetic order, or give one to a crystal that really has none."], "caution": "The crystal's structure or ground state is in some doubt; see the notes after the results.", "structure": {"cell": {"a": 6.362, "b": 3.003, "c": 10.106, "beta": 108.27}, "sites": [["V", "1a", 0, 0, 0], ["V", "1a", 0.326, 0, 0.6525], ["V", "1a", 0.6417, 0, 0.3007], ["V", "1b", 0.1564, 0.5, 0.3266], ["V", "1b", 0.4567, 0.5, 0.9766], ["V", "1b", 0.8349, 0.5, 0.6733], ["O", "1a", 0.073, 0, 0.1976], ["O", "1a", 0.2079, 0, 0.4586], ["O", "1a", 0.4118, 0, 0.8479], ["O", "1a", 0.55, 0, 0.1202], ["O", "1a", 0.8731, 0, 0.7928], ["O", "1b", 0.1033, 0.5, 0.6563], ["O", "1b", 0.1799, 0.5, 0.9929], ["O", "1b", 0.4452, 0.5, 0.3243], ["O", "1b", 0.515, 0.5, 0.6511], ["O", "1b", 0.8413, 0.5, 0.3273], ["F", "1a", 0.7446, 0, 0.5274], ["F", "1b", 0.7803, 0.5, 0.9926]], "relaxed_in": "r²SCAN+U (U = 1 eV on V)", "starting_structure": "a calculated one from the Materials Project"}, "values": {"gap_slope_with_pressure_meV_per_GPa": -19.1, "gap_slope_with_log_volume_eV": 3.83, "least_direct_gap_slope_with_log_volume_eV": 2.95, "log_moment_slope_with_log_volume": 0.37, "hydrostatic_bulk_modulus_GPa": 201}, "ground_state": {"method": "r²SCAN+U", "program": "dft", "energy_above_hull_meV_per_atom": 18, "band_gap_eV": 0.15, "magnetic_order": "ferromagnetic"}, "notes_on_the_results": {"notes": ["With 1% less and more volume (steps of 0.01 in ln V), and the shape and atoms relaxed, in the same magnetic order, the pressure changes by +2.07 and −1.94 GPa, which is a bulk modulus of 201 GPa. Each 1% of volume changes a by 0.42%, b by 0.22% and c by 0.37%, and the angles too.", "The r²SCAN+U gap changes by −37 meV when squeezed and by +40 meV when stretched, so dE/d ln V is 3.83 eV and dE/dP is −19.1 meV per GPa.", "The least direct gap changes by −29 meV when squeezed and by +30 meV when stretched, so its dE/d ln V is 2.95 eV and its dE/dP is −14.7 meV per GPa.", "The integral of the spin density's size, which is 0.53 μB per atom, changes by −0.37% when squeezed and by +0.36% when stretched, so d ln m/d ln V is 0.37. The net moment doesn't change.", "The remaining notes are on the crystal's structure and ground state.", "The crystal lies 18 meV per atom above another structure of this formula, one from the Materials Project in space group Pmn2_1."]}, "run_times": {"this_property": ["r²SCAN+U relaxation in a fixed cell, 9 runs (18 atoms, 200 k-points, spin-polarised): from 34 s (1 step) to 4.1 min (7 steps) on 16 vCPUs, summing to 19 min.", "r²SCAN+U single point with band energies, 3 runs (18 atoms, 200 k-points, bands at 207 k-points, spin-polarised): 83 to 89 s each on 16 vCPUs (Intel Xeon), summing to 4.3 min.", "Together these used 6.3 vCPU-hours."]}}